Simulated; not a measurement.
{"formula": "SrPdGa2Ge", "space_group": "Cmcm", "property": "Bader charges", "method": {"name": "r²SCAN, with Bader's analysis of the density", "program": "our DFT code", "known_error": "In our tests on over 100 crystals, our DFT code's and VASP's mean charges of an element differed by 0.01 e in the median, and by about 0.3 e at most, in perchlorates, where our DFT code's match a calculation with all the electrons."}, "notes": ["A Bader charge is not an oxidation state: in a salt it's usually smaller, and in an alloy it also counts how the atoms share the space.", "Our own script averages the atoms' charges, and gives any maximum of the density on a bond between two like atoms of a non-metal or metalloid to those atoms.", "Electrons between the atoms, as in an electride, count as an atom's unless the density has a maximum there."], "values": {"mean_charges_e": {"Sr": 1.39, "Pd": -0.89, "Ga": 0.11, "Ge": -0.73}, "mean_basin_volumes_Å3": {"Sr": 18.5, "Pd": 23.0, "Ga": 17.8, "Ge": 23.8}}, "structure": {"cell": {"a": 6.488, "b": 10.507, "c": 5.919}, "sites": [["Sr", "4c", 0, 0.2365, 0.25], ["Pd", "4c", 0, 0.8967, 0.25], ["Ga", "8e", 0.2721, 0, 0], ["Ge", "4c", 0, 0.6536, 0.25]], "relaxed_in": "r²SCAN", "starting_structure": "a calculated one, made by putting other elements into a structure from the Materials Project or the Crystallography Open Database and relaxing it with the learned potential PET-OMat"}, "ground_state": {"method": "r²SCAN", "program": "our DFT code", "energy_above_hull_meV_per_atom": 0, "magnetic_order": "none"}, "run_times": {"this_property": ["Our DFT code, r²SCAN single point with Bader charges (10 atoms, 448 k-points): 36 s on 4 vCPUs (AMD EPYC)."]}}